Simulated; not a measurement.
{"material": "Sc in Ti", "family": "solutes and basal stacking faults in ruthenium and titanium", "design": {"metal": "Ti", "solute": "Sc"}, "subject": "A solute's effect on the basal stacking fault I₂ of an hcp metal", "method": "The DFT code: r²SCAN with PAW at 420 eV and Gaussian smearing of 0.2 eV, extrapolated to none. Periodic stacks of six basal layers of four atoms, with and without the intrinsic fault I₂, have their atoms relaxed in a fixed cell, on a mesh of 17×17×6 k-points in Ru and 15×15×6 in Ti. A solute's volume comes from the stress in a crystal of 96 atoms, which the learned potential PET-OMat (for Ru) or PET-MAD (for Ti) relaxes first. V, Cr, Mn, Fe and Co are given a starting spin. If that potential finds that a rattle lowers any stack with the solute, all four start from its rattled minima, on a coarser mesh.", "check_against_measurements": {"summary": "No measured slope was found for any hcp metal, so the checks are on others. Five solutes' slopes in Cu and Ag were off by 60% of their size, and the ratio between two pure fcc metals' faults by about 30%. A sixth slope, of Mg in Al (Kritzinger 1967), whose measured change is within its own error, was missed by 36 mJ/m² for each at.%. The one hcp metal with a measured fault, Co, came out with the wrong sign (−75 mJ/m², against 27, Korner 1983), and so isn't offered.", "properties": {"slope of the stacking-fault energy": {"bar": "unchecked", "least_change_taken_as_resolved": "20 mJ/m² per at.%"}}}, "limits": "All is at 0 K. The solute takes the place of a metal atom and lies at random, so it doesn't gather at the fault, and whether it would dissolve or precipitate isn't tested. Each solute has six images of itself two bond lengths away in its layer, with their spins parallel, and the slope is that between 0 and 4.2 at.%. A solute with spin starts from one state in each cell, and no lower one is sought.", "values": [{"property": "volume that one dissolved atom adds", "value": 5.58, "unit": "Å³"}, {"property": "stacking-fault energy of the pure metal", "value": 349.498, "unit": "mJ/m²"}, {"property": "slope of the stacking-fault energy", "value": 6.64, "unit": "mJ/m² per at.%"}], "report": "Ti is hcp here, with a = 2.935 Å, c = 4.637 Å and a bulk modulus of 118 GPa.\nIn the grain, Sc (in place of one Ti, 12 neighbours at 2.93–2.98 Å and the next at 4.10) changes the volume by +5.58 Å³, or +32% of one Ti atom's. The learned potential PET-MAD relaxed that cell, and r²SCAN relaxed it further.\nAt 0 K, the intrinsic stacking fault of pure Ti costs 349.5 mJ/m². With Sc as a quarter of the first, second or third layer from the fault, it costs 392.3, 373.3 or 365.8. Their mean, 377.2, stands for a random solution of 4.2 at.%, at that solution's own volume, so each at.% changes the fault's energy by +6.64 mJ/m².", "cells": [{"cell": "clean grain", "k_mesh": [5, 5, 4], "energy_eV": -240419.26746947475, "stress_GPa": [[-0.0823, -0.0, 0.0], [-0.0, -0.0823, 0.0], [0.0, 0.0, -0.0944]], "total_site_moment_bohr_magnetons": 0.0, "start_made_by": "the ideal lattice", "start_angstrom": {"symbols": ["Ti", "Ti", "Ti", "Ti", "Ti", "Ti", "Ti", "Ti", "Ti", "Ti", "Ti", "Ti", "Ti", "Ti", "Ti", "Ti", "Ti", "Ti", "Ti", "Ti", "Ti", "Ti", "Ti", "Ti", "Ti", "Ti", "Ti", "Ti", "Ti", "Ti", "Ti", "Ti", "Ti", "Ti", "Ti", "Ti", "Ti", "Ti", "Ti", "Ti", "Ti", "Ti", "Ti", "Ti", "Ti", "Ti", "Ti", "Ti", "Ti", "Ti", "Ti", "Ti", "Ti", "Ti", "Ti", "Ti", "Ti", "Ti", "Ti", "Ti", "Ti", "Ti", "Ti", "Ti", "Ti", "Ti", "Ti", "Ti", "Ti", "Ti", "Ti", "Ti", "Ti", "Ti", "Ti", "Ti", "Ti", "Ti", "Ti", "Ti", "Ti", "Ti", "Ti", "Ti", "Ti", "Ti", "Ti", "Ti", "Ti", "Ti", "Ti", "Ti", "Ti", "Ti", "Ti", "Ti"], "cell": [[11.7404, 0.0, 0.0], [-5.8702, 10.167485, 0.0], [0.0, 0.0, 13.9107]], "positions": [[0.0, 0.0, 0.0], [0.0, 1.694581, 2.31845], [0.0, 0.0, 4.6369], [0.0, 1.694581, 6.95535], [0.0, 0.0, 9.2738], [0.0, 1.694581, 11.59225], [-1.46755, 2.541871, 0.0], [-1.46755, 4.236452, 2.31845], [-1.46755, 2.541871, 4.6369], [-1.46755, 4.236452, 6.95535], [-1.46755, 2.541871, 9.2738], [-1.46755, 4.236452, 11.59225], [-2.9351, 5.083742, 0.0], [-2.9351, 6.778323, 2.31845], [-2.9351, 5.083742, 4.6369], [-2.9351, 6.778323, 6.95535], [-2.9351, 5.083742, 9.2738], [-2.9351, 6.778323, 11.59225], [-4.40265, 7.625613, 0.0], [-4.40265, 9.320194, 2.31845], [-4.40265, 7.625613, 4.6369], [-4.40265, 9.320194, 6.95535], [-4.40265, 7.625613, 9.2738], [-4.40265, 9.320194, 11.59225], [2.9351, 0.0, 0.0], [2.9351, 1.694581, 2.31845], [2.9351, 0.0, 4.6369], [2.9351, 1.694581, 6.95535], [2.9351, 0.0, 9.2738], [2.9351, 1.694581, 11.59225], [1.46755, 2.541871, 0.0], [1.46755, 4.236452, 2.31845], [1.46755, 2.541871, 4.6369], [1.46755, 4.236452, 6.95535], [1.46755, 2.541871, 9.2738], [1.46755, 4.236452, 11.59225], [0.0, 5.083742, 0.0], [0.0, 6.778323, 2.31845], [0.0, 5.083742, 4.6369], [0.0, 6.778323, 6.95535], [0.0, 5.083742, 9.2738], [0.0, 6.778323, 11.59225], [-1.46755, 7.625613, 0.0], [-1.46755, 9.320194, 2.31845], [-1.46755, 7.625613, 4.6369], [-1.46755, 9.320194, 6.95535], [-1.46755, 7.625613, 9.2738], [-1.46755, 9.320194, 11.59225], [5.8702, 0.0, 0.0], [5.8702, 1.694581, 2.31845], [5.8702, 0.0, 4.6369], [5.8702, 1.694581, 6.95535], [5.8702, 0.0, 9.2738], [5.8702, 1.694581, 11.59225], [4.40265, 2.541871, 0.0], [4.40265, 4.236452, 2.31845], [4.40265, 2.541871, 4.6369], [4.40265, 4.236452, 6.95535], [4.40265, 2.541871, 9.2738], [4.40265, 4.236452, 11.59225], [2.9351, 5.083742, 0.0], [2.9351, 6.778323, 2.31845], [2.9351, 5.083742, 4.6369], [2.9351, 6.778323, 6.95535], [2.9351, 5.083742, 9.2738], [2.9351, 6.778323, 11.59225], [1.46755, 7.625613, 0.0], [1.46755, 9.320194, 2.31845], [1.46755, 7.625613, 4.6369], [1.46755, 9.320194, 6.95535], [1.46755, 7.625613, 9.2738], [1.46755, 9.320194, 11.59225], [8.8053, 0.0, 0.0], [8.8053, 1.694581, 2.31845], [8.8053, 0.0, 4.6369], [8.8053, 1.694581, 6.95535], [8.8053, 0.0, 9.2738], [8.8053, 1.694581, 11.59225], [7.33775, 2.541871, 0.0], [7.33775, 4.236452, 2.31845], [7.33775, 2.541871, 4.6369], [7.33775, 4.236452, 6.95535], [7.33775, 2.541871, 9.2738], [7.33775, 4.236452, 11.59225], [5.8702, 5.083742, 0.0], [5.8702, 6.778323, 2.31845], [5.8702, 5.083742, 4.6369], [5.8702, 6.778323, 6.95535], [5.8702, 5.083742, 9.2738], [5.8702, 6.778323, 11.59225], [4.40265, 7.625613, 0.0], [4.40265, 9.320194, 2.31845], [4.40265, 7.625613, 4.6369], [4.40265, 9.320194, 6.95535], [4.40265, 7.625613, 9.2738], [4.40265, 9.320194, 11.59225]]}, "relaxed_by_dft_angstrom": {"symbols": ["Ti", "Ti", "Ti", "Ti", "Ti", "Ti", "Ti", "Ti", "Ti", "Ti", "Ti", "Ti", "Ti", "Ti", "Ti", "Ti", "Ti", "Ti", "Ti", "Ti", "Ti", "Ti", "Ti", "Ti", "Ti", "Ti", "Ti", "Ti", "Ti", "Ti", "Ti", "Ti", "Ti", "Ti", "Ti", "Ti", "Ti", "Ti", "Ti", "Ti", "Ti", "Ti", "Ti", "Ti", "Ti", "Ti", "Ti", "Ti", "Ti", "Ti", "Ti", "Ti", "Ti", "Ti", "Ti", "Ti", "Ti", "Ti", "Ti", "Ti", "Ti", "Ti", "Ti", "Ti", "Ti", "Ti", "Ti", "Ti", "Ti", "Ti", "Ti", "Ti", "Ti", "Ti", "Ti", "Ti", "Ti", "Ti", "Ti", "Ti", "Ti", "Ti", "Ti", "Ti", "Ti", "Ti", "Ti", "Ti", "Ti", "Ti", "Ti", "Ti", "Ti", "Ti", "Ti", "Ti"], "cell": [[11.7404, 0.0, 0.0], [-5.8702, 10.167485, 0.0], [0.0, 0.0, 13.9107]], "positions": [[-0.0, -0.0, -0.0], [0.0, 1.694581, 2.31845], [-0.0, -0.0, 4.6369], [0.0, 1.694581, 6.95535], [-0.0, -0.0, 9.2738], [0.0, 1.694581, 11.59225], [-1.46755, 2.541871, -0.0], [-1.46755, 4.236452, 2.31845], [-1.46755, 2.541871, 4.6369], [-1.46755, 4.236452, 6.95535], [-1.46755, 2.541871, 9.2738], [-1.46755, 4.236452, 11.59225], [-2.9351, 5.083742, -0.0], [-2.9351, 6.778323, 2.31845], [-2.9351, 5.083742, 4.6369], [-2.9351, 6.778323, 6.95535], [-2.9351, 5.083742, 9.2738], [-2.9351, 6.778323, 11.59225], [-4.40265, 7.625613, -0.0], [-4.40265, 9.320194, 2.31845], [-4.40265, 7.625613, 4.6369], [-4.40265, 9.320194, 6.95535], [-4.40265, 7.625613, 9.2738], [-4.40265, 9.320194, 11.59225], [2.9351, -0.0, -0.0], [2.9351, 1.694581, 2.31845], [2.9351, -0.0, 4.6369], [2.9351, 1.694581, 6.95535], [2.9351, -0.0, 9.2738], [2.9351, 1.694581, 11.59225], [1.46755, 2.541871, -0.0], [1.46755, 4.236452, 2.31845], [1.46755, 2.541871, 4.6369], [1.46755, 4.236452, 6.95535], [1.46755, 2.541871, 9.2738], [1.46755, 4.236452, 11.59225], [-0.0, 5.083742, -0.0], [-0.0, 6.778323, 2.31845], [-0.0, 5.083742, 4.6369], [-0.0, 6.778323, 6.95535], [-0.0, 5.083742, 9.2738], [-0.0, 6.778323, 11.59225], [-1.46755, 7.625613, -0.0], [-1.46755, 9.320194, 2.31845], [-1.46755, 7.625613, 4.6369], [-1.46755, 9.320194, 6.95535], [-1.46755, 7.625613, 9.2738], [-1.46755, 9.320194, 11.59225], [5.8702, -0.0, -0.0], [5.8702, 1.694581, 2.31845], [5.8702, -0.0, 4.6369], [5.8702, 1.694581, 6.95535], [5.8702, -0.0, 9.2738], [5.8702, 1.694581, 11.59225], [4.40265, 2.541871, -0.0], [4.40265, 4.236452, 2.31845], [4.40265, 2.541871, 4.6369], [4.40265, 4.236452, 6.95535], [4.40265, 2.541871, 9.2738], [4.40265, 4.236452, 11.59225], [2.9351, 5.083742, -0.0], [2.9351, 6.778323, 2.31845], [2.9351, 5.083742, 4.6369], [2.9351, 6.778323, 6.95535], [2.9351, 5.083742, 9.2738], [2.9351, 6.778323, 11.59225], [1.46755, 7.625613, -0.0], [1.46755, 9.320194, 2.31845], [1.46755, 7.625613, 4.6369], [1.46755, 9.320194, 6.95535], [1.46755, 7.625613, 9.2738], [1.46755, 9.320194, 11.59225], [8.8053, -0.0, -0.0], [8.8053, 1.694581, 2.31845], [8.8053, -0.0, 4.6369], [8.8053, 1.694581, 6.95535], [8.8053, -0.0, 9.2738], [8.8053, 1.694581, 11.59225], [7.33775, 2.541871, -0.0], [7.33775, 4.236452, 2.31845], [7.33775, 2.541871, 4.6369], [7.33775, 4.236452, 6.95535], [7.33775, 2.541871, 9.2738], [7.33775, 4.236452, 11.59225], [5.8702, 5.083742, -0.0], [5.8702, 6.778323, 2.31845], [5.8702, 5.083742, 4.6369], [5.8702, 6.778323, 6.95535], [5.8702, 5.083742, 9.2738], [5.8702, 6.778323, 11.59225], [4.40265, 7.625613, -0.0], [4.40265, 9.320194, 2.31845], [4.40265, 7.625613, 4.6369], [4.40265, 9.320194, 6.95535], [4.40265, 7.625613, 9.2738], [4.40265, 9.320194, 11.59225]]}}, {"cell": "grain with one Sc", "site": "in place of one Ti, 12 neighbours at 2.93–2.98 Å and the next at 4.10", "energy_from_the_grain_eV": 0.0, "k_mesh": [5, 5, 4], "energy_eV": -240055.21273483592, "stress_GPa": [[-0.5145, -0.0, -0.0], [-0.0, -0.5145, -0.0], [-0.0, -0.0, -0.4146]], "total_site_moment_bohr_magnetons": 0.0, "start_made_by": "relaxation in the learned potential PET-MAD", "start_angstrom": {"symbols": ["Sc", "Ti", "Ti", "Ti", "Ti", "Ti", "Ti", "Ti", "Ti", "Ti", "Ti", "Ti", "Ti", "Ti", "Ti", "Ti", "Ti", "Ti", "Ti", "Ti", "Ti", "Ti", "Ti", "Ti", "Ti", "Ti", "Ti", "Ti", "Ti", "Ti", "Ti", "Ti", "Ti", "Ti", "Ti", "Ti", "Ti", "Ti", "Ti", "Ti", "Ti", "Ti", "Ti", "Ti", "Ti", "Ti", "Ti", "Ti", "Ti", "Ti", "Ti", "Ti", "Ti", "Ti", "Ti", "Ti", "Ti", "Ti", "Ti", "Ti", "Ti", "Ti", "Ti", "Ti", "Ti", "Ti", "Ti", "Ti", "Ti", "Ti", "Ti", "Ti", "Ti", "Ti", "Ti", "Ti", "Ti", "Ti", "Ti", "Ti", "Ti", "Ti", "Ti", "Ti", "Ti", "Ti", "Ti", "Ti", "Ti", "Ti", "Ti", "Ti", "Ti", "Ti", "Ti", "Ti"], "cell": [[11.7404, 0.0, 0.0], [-5.8702, 10.167485, 0.0], [0.0, 0.0, 13.9107]], "positions": [[0.000944, 0.003896, 0.004883], [0.000944, 1.746993, 2.353887], [0.000944, 0.003896, 4.625259], [0.000944, 1.687965, 6.960233], [0.000944, 0.003896, 9.295207], [0.000944, 1.746993, 11.566579], [-1.490416, 2.586096, 0.004883], [-1.474162, 4.246747, 2.331034], [-1.469418, 2.54797, 4.650764], [-1.462037, 4.241796, 6.960233], [-1.469418, 2.54797, 9.269702], [-1.474162, 4.246747, 11.589432], [-2.929168, 5.090519, 0.004883], [-2.932393, 6.772476, 2.331034], [-2.936437, 5.086322, 4.64846], [-2.930618, 6.785452, 6.960233], [-2.936437, 5.086322, 9.272006], [-2.932393, 6.772476, 11.589432], [-4.378686, 7.588725, 0.004883], [-4.35969, 9.299833, 2.353887], [-4.401204, 7.625973, 4.650764], [-4.410809, 9.329346, 6.960233], [-4.401204, 7.625973, 9.269702], [-4.35969, 9.299833, 11.566579], [2.982875, 0.004352, 0.004883], [2.91979, 1.689093, 2.322836], [2.939358, 0.00523, 4.650764], [2.943714, 1.702905, 6.960233], [2.939358, 0.00523, 9.269702], [2.91979, 1.689093, 11.59763], [1.492305, 2.586096, 0.004883], [1.47605, 4.246747, 2.331034], [1.471306, 2.54797, 4.650764], [1.463925, 4.241796, 6.960233], [1.471306, 2.54797, 9.269702], [1.47605, 4.246747, 11.589432], [0.000944, 5.089242, 0.004883], [0.000944, 6.782219, 2.325159], [0.000944, 5.088047, 4.641638], [0.000944, 6.782219, 6.960233], [0.000944, 5.088047, 9.278828], [0.000944, 6.782219, 11.595307], [-1.465217, 7.628708, 0.004883], [-1.457286, 9.327435, 2.331034], [-1.466252, 7.629306, 4.641638], [-1.467637, 9.31941, 6.960233], [-1.466252, 7.629306, 9.278828], [-1.457286, 9.327435, 11.589432], [5.871144, -0.001864, 0.004883], [5.871144, 1.695992, 2.321277], [5.871144, 0.00653, 4.64846], [5.871144, 1.700006, 6.960233], [5.871144, 0.00653, 9.272006], [5.871144, 1.695992, 11.599189], [4.407539, 2.548045, 0.004883], [4.401442, 4.241591, 2.321277], [4.404872, 2.546505, 4.638785], [4.404919, 4.239583, 6.960233], [4.404872, 2.546505, 9.281681], [4.401442, 4.241591, 11.599189], [2.931056, 5.090519, 0.004883], [2.934281, 6.772476, 2.331034], [2.938325, 5.086322, 4.64846], [2.932506, 6.785452, 6.960233], [2.938325, 5.086322, 9.272006], [2.934281, 6.772476, 11.589432], [1.467106, 7.628708, 0.004883], [1.459175, 9.327435, 2.331034], [1.468141, 7.629306, 4.641638], [1.469525, 9.31941, 6.960233], [1.468141, 7.629306, 9.278828], [1.459175, 9.327435, 11.589432], [8.759414, 0.004352, 0.004883], [8.822498, 1.689093, 2.322836], [8.80293, 0.00523, 4.650764], [8.798574, 1.702905, 6.960233], [8.80293, 0.00523, 9.269702], [8.822498, 1.689093, 11.59763], [7.334749, 2.548045, 0.004883], [7.340846, 4.241591, 2.321277], [7.337416, 2.546505, 4.638785], [7.33737, 4.239583, 6.960233], [7.337416, 2.546505, 9.281681], [7.340846, 4.241591, 11.599189], [5.871144, 5.083083, 0.004883], [5.871144, 6.800988, 2.322836], [5.871144, 5.086163, 4.638785], [5.871144, 6.773363, 6.960233], [5.871144, 5.086163, 9.281681], [5.871144, 6.800988, 11.59763], [4.380574, 7.588725, 0.004883], [4.361578, 9.299833, 2.353887], [4.403093, 7.625973, 4.650764], [4.412697, 9.329346, 6.960233], [4.403093, 7.625973, 9.269702], [4.361578, 9.299833, 11.566579]]}, "relaxed_by_dft_angstrom": {"symbols": ["Sc", "Ti", "Ti", "Ti", "Ti", "Ti", "Ti", "Ti", "Ti", "Ti", "Ti", "Ti", "Ti", "Ti", "Ti", "Ti", "Ti", "Ti", "Ti", "Ti", "Ti", "Ti", "Ti", "Ti", "Ti", "Ti", "Ti", "Ti", "Ti", "Ti", "Ti", "Ti", "Ti", "Ti", "Ti", "Ti", "Ti", "Ti", "Ti", "Ti", "Ti", "Ti", "Ti", "Ti", "Ti", "Ti", "Ti", "Ti", "Ti", "Ti", "Ti", "Ti", "Ti", "Ti", "Ti", "Ti", "Ti", "Ti", "Ti", "Ti", "Ti", "Ti", "Ti", "Ti", "Ti", "Ti", "Ti", "Ti", "Ti", "Ti", "Ti", "Ti", "Ti", "Ti", "Ti", "Ti", "Ti", "Ti", "Ti", "Ti", "Ti", "Ti", "Ti", "Ti", "Ti", "Ti", "Ti", "Ti", "Ti", "Ti", "Ti", "Ti", "Ti", "Ti", "Ti", "Ti"], "cell": [[11.7404, 0.0, 0.0], [-5.8702, 10.167485, 0.0], [0.0, 0.0, 13.9107]], "positions": [[0.000944, 0.003896, 0.004883], [0.000944, 1.756869, 2.350002], [0.000944, 0.003896, 4.604139], [0.000944, 1.675148, 6.960233], [0.000944, 0.003896, 9.316327], [0.000944, 1.756869, 11.570464], [-1.48254, 2.58656, 0.004883], [-1.476111, 4.244522, 2.335086], [-1.468221, 2.546065, 4.654908], [-1.458387, 4.242364, 6.960233], [-1.468221, 2.546065, 9.265558], [-1.476111, 4.244522, 11.58538], [-2.926529, 5.092042, 0.004883], [-2.935294, 6.7719, 2.335086], [-2.93661, 5.086221, 4.653324], [-2.9283, 6.788329, 6.960233], [-2.93661, 5.086221, 9.267142], [-2.935294, 6.7719, 11.58538], [-4.374345, 7.595315, 0.004883], [-4.351136, 9.294894, 2.350002], [-4.402256, 7.627962, 4.654908], [-4.42191, 9.335755, 6.960233], [-4.402256, 7.627962, 9.265558], [-4.351136, 9.294894, 11.570464], [2.979338, -0.002701, 0.004883], [2.922649, 1.690743, 2.329054], [2.937109, 0.005147, 4.654908], [2.951016, 1.707121, 6.960233], [2.937109, 0.005147, 9.265558], [2.922649, 1.690743, 11.591412], [1.484428, 2.58656, 0.004883], [1.478, 4.244522, 2.335086], [1.47011, 2.546065, 4.654908], [1.460275, 4.242364, 6.960233], [1.47011, 2.546065, 9.265558], [1.478, 4.244522, 11.58538], [0.000944, 5.088714, 0.004883], [0.000944, 6.782219, 2.323748], [0.000944, 5.089122, 4.638643], [0.000944, 6.782219, 6.960233], [0.000944, 5.089122, 9.281823], [0.000944, 6.782219, 11.596718], [-1.465675, 7.628972, 0.004883], [-1.458238, 9.330235, 2.335086], [-1.465321, 7.628768, 4.638643], [-1.468969, 9.315965, 6.960233], [-1.465321, 7.628768, 9.281823], [-1.458238, 9.330235, 11.58538], [5.871144, -0.004911, 0.004883], [5.871144, 1.696601, 2.32064], [5.871144, 0.00673, 4.653324], [5.871144, 1.702467, 6.960233], [5.871144, 0.00673, 9.267142], [5.871144, 1.696601, 11.599826], [4.405651, 2.546955, 0.004883], [4.40197, 4.241286, 2.32064], [4.403522, 2.545726, 4.636157], [4.407049, 4.238353, 6.960233], [4.403522, 2.545726, 9.284309], [4.40197, 4.241286, 11.599826], [2.928417, 5.092042, 0.004883], [2.937182, 6.7719, 2.335086], [2.938499, 5.086221, 4.653324], [2.930189, 6.788329, 6.960233], [2.938499, 5.086221, 9.267142], [2.937182, 6.7719, 11.58538], [1.467563, 7.628972, 0.004883], [1.460126, 9.330235, 2.335086], [1.467209, 7.628768, 4.638643], [1.470858, 9.315965, 6.960233], [1.467209, 7.628768, 9.281823], [1.460126, 9.330235, 11.58538], [8.76295, -0.002701, 0.004883], [8.819639, 1.690743, 2.329054], [8.805179, 0.005147, 4.654908], [8.791272, 1.707121, 6.960233], [8.805179, 0.005147, 9.265558], [8.819639, 1.690743, 11.591412], [7.336637, 2.546955, 0.004883], [7.340319, 4.241286, 2.32064], [7.338766, 2.545726, 4.636157], [7.335239, 4.238353, 6.960233], [7.338766, 2.545726, 9.284309], [7.340319, 4.241286, 11.599826], [5.871144, 5.085263, 0.004883], [5.871144, 6.797687, 2.329054], [5.871144, 5.087722, 4.636157], [5.871144, 6.764932, 6.960233], [5.871144, 5.087722, 9.284309], [5.871144, 6.797687, 11.591412], [4.376234, 7.595315, 0.004883], [4.353025, 9.294894, 2.350002], [4.404144, 7.627962, 4.654908], [4.423798, 9.335755, 6.960233], [4.404144, 7.627962, 9.265558], [4.353025, 9.294894, 11.570464]]}}, {"cell": "close-packed stack, pure, with no fault", "k_mesh": [15, 15, 6], "energy_eV": -60104.81700104462, "stress_GPa": [[-0.0911, -0.0, 0.0], [-0.0, -0.0911, 0.0], [0.0, 0.0, -0.0926]], "total_site_moment_bohr_magnetons": 0.0, "start_made_by": "the ideal lattice", "start_angstrom": {"symbols": ["Ti", "Ti", "Ti", "Ti", "Ti", "Ti", "Ti", "Ti", "Ti", "Ti", "Ti", "Ti", "Ti", "Ti", "Ti", "Ti", "Ti", "Ti", "Ti", "Ti", "Ti", "Ti", "Ti", "Ti"], "cell": [[5.87, 0.0, 0.0], [2.935, 5.083569, 0.0], [0.0, 0.0, 13.911]], "positions": [[0.0, 0.0, 0.0], [7.3375, 4.236308, 2.3185], [1.4675, 2.541785, 0.0], [5.87, 1.694523, 2.3185], [2.935, 0.0, 0.0], [4.4025, 4.236308, 2.3185], [4.4025, 2.541785, 0.0], [2.935, 1.694523, 2.3185], [0.0, 0.0, 4.637], [7.3375, 4.236308, 6.9555], [1.4675, 2.541785, 4.637], [5.87, 1.694523, 6.9555], [2.935, 0.0, 4.637], [4.4025, 4.236308, 6.9555], [4.4025, 2.541785, 4.637], [2.935, 1.694523, 6.9555], [0.0, 0.0, 9.274], [7.3375, 4.236308, 11.5925], [1.4675, 2.541785, 9.274], [5.87, 1.694523, 11.5925], [2.935, 0.0, 9.274], [4.4025, 4.236308, 11.5925], [4.4025, 2.541785, 9.274], [2.935, 1.694523, 11.5925]]}, "relaxed_by_dft_angstrom": {"symbols": ["Ti", "Ti", "Ti", "Ti", "Ti", "Ti", "Ti", "Ti", "Ti", "Ti", "Ti", "Ti", "Ti", "Ti", "Ti", "Ti", "Ti", "Ti", "Ti", "Ti", "Ti", "Ti", "Ti", "Ti"], "cell": [[5.87, 0.0, 0.0], [2.935, 5.083569, 0.0], [0.0, 0.0, 13.911]], "positions": [[-0.0, 0.0, 0.0], [7.3375, 4.236308, 2.3185], [1.4675, 2.541785, 0.0], [5.87, 1.694523, 2.3185], [2.935, 0.0, 0.0], [4.4025, 4.236308, 2.3185], [4.4025, 2.541785, 0.0], [2.935, 1.694523, 2.3185], [-0.0, 0.0, 4.637], [7.3375, 4.236308, 6.9555], [1.4675, 2.541785, 4.637], [5.87, 1.694523, 6.9555], [2.935, 0.0, 4.637], [4.4025, 4.236308, 6.9555], [4.4025, 2.541785, 4.637], [2.935, 1.694523, 6.9555], [-0.0, 0.0, 9.274], [7.3375, 4.236308, 11.5925], [1.4675, 2.541785, 9.274], [5.87, 1.694523, 11.5925], [2.935, 0.0, 9.274], [4.4025, 4.236308, 11.5925], [4.4025, 2.541785, 9.274], [2.935, 1.694523, 11.5925]]}}, {"cell": "close-packed stack, pure, with a fault", "k_mesh": [15, 15, 6], "energy_eV": -60104.166062664975, "stress_GPa": [[0.0061, 0.0, -0.0003], [0.0, 0.0061, 0.0002], [-0.0003, 0.0002, -1.2946]], "total_site_moment_bohr_magnetons": 0.0, "start_made_by": "the ideal lattice", "start_angstrom": {"symbols": ["Ti", "Ti", "Ti", "Ti", "Ti", "Ti", "Ti", "Ti", "Ti", "Ti", "Ti", "Ti", "Ti", "Ti", "Ti", "Ti", "Ti", "Ti", "Ti", "Ti", "Ti", "Ti", "Ti", "Ti"], "cell": [[5.87, 0.0, 0.0], [2.935, 5.083569, 0.0], [-1.4675, 0.847262, 13.911]], "positions": [[0.0, 0.0, 0.0], [7.3375, 4.236308, 2.3185], [1.4675, 2.541785, 0.0], [5.87, 1.694523, 2.3185], [2.935, 0.0, 0.0], [4.4025, 4.236308, 2.3185], [4.4025, 2.541785, 0.0], [2.935, 1.694523, 2.3185], [2.935, 5.083569, 4.637], [1.4675, 4.236308, 6.9555], [1.4675, 2.541785, 4.637], [-0.0, 1.694523, 6.9555], [5.87, 5.083569, 4.637], [4.4025, 4.236308, 6.9555], [4.4025, 2.541785, 4.637], [2.935, 1.694523, 6.9555], [2.935, 5.083569, 9.274], [1.4675, 4.236308, 11.5925], [1.4675, 2.541785, 9.274], [-0.0, 1.694523, 11.5925], [5.87, 5.083569, 9.274], [4.4025, 4.236308, 11.5925], [4.4025, 2.541785, 9.274], [2.935, 1.694523, 11.5925]]}, "relaxed_by_dft_angstrom": {"symbols": ["Ti", "Ti", "Ti", "Ti", "Ti", "Ti", "Ti", "Ti", "Ti", "Ti", "Ti", "Ti", "Ti", "Ti", "Ti", "Ti", "Ti", "Ti", "Ti", "Ti", "Ti", "Ti", "Ti", "Ti"], "cell": [[5.87, 0.0, 0.0], [2.935, 5.083569, 0.0], [-1.4675, 0.847262, 13.911]], "positions": [[0.000113, -6.5e-05, 0.008602], [7.337815, 4.236126, 2.331054], [1.467613, 2.541719, 0.008602], [5.870315, 1.694342, 2.331054], [2.935113, -6.5e-05, 0.008602], [4.402815, 4.236126, 2.331054], [4.402613, 2.541719, 0.008602], [2.935315, 1.694342, 2.331054], [2.935317, 5.083386, 4.650367], [1.467183, 4.236491, 6.942133], [1.467817, 2.541601, 4.650367], [-0.000317, 1.694707, 6.942133], [5.870317, 5.083386, 4.650367], [4.402183, 4.236491, 6.942133], [4.402817, 2.541601, 4.650367], [2.934683, 1.694707, 6.942133], [2.934685, 5.083751, 9.261446], [1.467387, 4.236373, 11.583898], [1.467185, 2.541966, 9.261446], [-0.000113, 1.694589, 11.583898], [5.869685, 5.083751, 9.261446], [4.402387, 4.236373, 11.583898], [4.402185, 2.541966, 9.261446], [2.934887, 1.694589, 11.583898]]}}, {"cell": "close-packed stack, one Sc, with no fault", "k_mesh": [15, 15, 6], "energy_eV": -59740.744434323504, "stress_GPa": [[-0.2267, -0.0, -0.0], [-0.0, -0.2267, 0.0], [-0.0, 0.0, 0.1387]], "total_site_moment_bohr_magnetons": 0.0, "start_made_by": "the ideal lattice", "start_angstrom": {"symbols": ["Sc", "Ti", "Ti", "Ti", "Ti", "Ti", "Ti", "Ti", "Ti", "Ti", "Ti", "Ti", "Ti", "Ti", "Ti", "Ti", "Ti", "Ti", "Ti", "Ti", "Ti", "Ti", "Ti", "Ti"], "cell": [[5.896, 0.0, 0.0], [2.948, 5.106086, 0.0], [0.0, 0.0, 13.974]], "positions": [[0.0, 0.0, 0.0], [7.37, 4.255071, 2.329], [1.474, 2.553043, 0.0], [5.896, 1.702029, 2.329], [2.948, 0.0, 0.0], [4.422, 4.255071, 2.329], [4.422, 2.553043, 0.0], [2.948, 1.702029, 2.329], [0.0, 0.0, 4.658], [7.37, 4.255071, 6.987], [1.474, 2.553043, 4.658], [5.896, 1.702029, 6.987], [2.948, 0.0, 4.658], [4.422, 4.255071, 6.987], [4.422, 2.553043, 4.658], [2.948, 1.702029, 6.987], [0.0, 0.0, 9.316], [7.37, 4.255071, 11.645], [1.474, 2.553043, 9.316], [5.896, 1.702029, 11.645], [2.948, 0.0, 9.316], [4.422, 4.255071, 11.645], [4.422, 2.553043, 9.316], [2.948, 1.702029, 11.645]]}, "relaxed_by_dft_angstrom": {"symbols": ["Sc", "Ti", "Ti", "Ti", "Ti", "Ti", "Ti", "Ti", "Ti", "Ti", "Ti", "Ti", "Ti", "Ti", "Ti", "Ti", "Ti", "Ti", "Ti", "Ti", "Ti", "Ti", "Ti", "Ti"], "cell": [[5.896, 0.0, 0.0], [2.948, 5.106086, 0.0], [0.0, 0.0, 13.974]], "positions": [[0.0, -0.0, -0.0], [7.343705, 4.23989, 2.378615], [1.467654, 2.556707, -0.0], [5.896, 1.732392, 2.378615], [2.948, -0.007328, -0.0], [4.448295, 4.23989, 2.378615], [4.428346, 2.556707, -0.0], [2.948, 1.702029, 2.343621], [0.0, -0.0, 4.659105], [7.375731, 4.25838, 6.987], [1.476892, 2.551373, 4.674385], [5.896, 1.695411, 6.987], [2.948, 0.003339, 4.674385], [4.416269, 4.25838, 6.987], [4.419108, 2.551373, 4.674385], [2.948, 1.702029, 6.987], [0.0, -0.0, 9.314895], [7.343705, 4.23989, 11.595385], [1.476892, 2.551373, 9.299615], [5.896, 1.732392, 11.595385], [2.948, 0.003339, 9.299615], [4.448295, 4.23989, 11.595385], [4.419108, 2.551373, 9.299615], [2.948, 1.702029, 11.630379]]}}, {"cell": "close-packed stack, one Sc in layer 1 from a fault", "k_mesh": [15, 15, 6], "energy_eV": -59740.007220904365, "stress_GPa": [[-0.1338, 0.0022, 0.0015], [0.0022, -0.1313, -0.0009], [0.0015, -0.0009, -1.1462]], "total_site_moment_bohr_magnetons": 0.0, "start_made_by": "the ideal lattice", "start_angstrom": {"symbols": ["Sc", "Ti", "Ti", "Ti", "Ti", "Ti", "Ti", "Ti", "Ti", "Ti", "Ti", "Ti", "Ti", "Ti", "Ti", "Ti", "Ti", "Ti", "Ti", "Ti", "Ti", "Ti", "Ti", "Ti"], "cell": [[5.896, 0.0, 0.0], [2.948, 5.106086, 0.0], [-1.474, 0.851014, 13.974]], "positions": [[0.0, 0.0, 0.0], [7.37, 4.255071, 2.329], [1.474, 2.553043, 0.0], [5.896, 1.702029, 2.329], [2.948, 0.0, 0.0], [4.422, 4.255071, 2.329], [4.422, 2.553043, 0.0], [2.948, 1.702029, 2.329], [2.948, 5.106086, 4.658], [1.474, 4.255071, 6.987], [1.474, 2.553043, 4.658], [0.0, 1.702029, 6.987], [5.896, 5.106086, 4.658], [4.422, 4.255071, 6.987], [4.422, 2.553043, 4.658], [2.948, 1.702029, 6.987], [2.948, 5.106086, 9.316], [1.474, 4.255071, 11.645], [1.474, 2.553043, 9.316], [-0.0, 1.702029, 11.645], [5.896, 5.106086, 9.316], [4.422, 4.255071, 11.645], [4.422, 2.553043, 9.316], [2.948, 1.702029, 11.645]]}, "relaxed_by_dft_angstrom": {"symbols": ["Sc", "Ti", "Ti", "Ti", "Ti", "Ti", "Ti", "Ti", "Ti", "Ti", "Ti", "Ti", "Ti", "Ti", "Ti", "Ti", "Ti", "Ti", "Ti", "Ti", "Ti", "Ti", "Ti", "Ti"], "cell": [[5.896, 0.0, 0.0], [2.948, 5.106086, 0.0], [-1.474, 0.851014, 13.974]], "positions": [[0.00031, -0.000179, 0.022974], [7.344145, 4.239819, 2.398987], [1.485884, 2.546182, -0.001645], [5.896282, 1.732046, 2.398987], [2.948258, 0.013475, 0.000561], [4.448026, 4.240045, 2.400505], [4.410459, 2.546082, 0.000561], [2.947538, 1.702295, 2.347552], [2.948855, 5.105592, 4.682005], [1.476025, 4.260128, 6.972365], [1.476844, 2.551401, 4.679578], [-0.003367, 1.697746, 6.972365], [5.895268, 5.109071, 4.685529], [4.419581, 4.256468, 6.985076], [4.419049, 2.552185, 4.685529], [2.950807, 1.700408, 6.970273], [2.95305, 5.10317, 9.30242], [1.474028, 4.209615, 11.575972], [1.47356, 2.553297, 9.265831], [0.039381, 1.724733, 11.575972], [5.890787, 5.10283, 9.298861], [4.422188, 4.254963, 11.645707], [4.422213, 2.559185, 9.298861], [2.908827, 1.724645, 11.575173]]}}, {"cell": "close-packed stack, one Sc in layer 2 from a fault", "k_mesh": [15, 15, 6], "energy_eV": -59740.042952528915, "stress_GPa": [[-0.1824, 0.0003, -0.0013], [0.0003, -0.1821, 0.0008], [-0.0013, 0.0008, -1.0795]], "total_site_moment_bohr_magnetons": 0.0, "start_made_by": "the ideal lattice", "start_angstrom": {"symbols": ["Ti", "Sc", "Ti", "Ti", "Ti", "Ti", "Ti", "Ti", "Ti", "Ti", "Ti", "Ti", "Ti", "Ti", "Ti", "Ti", "Ti", "Ti", "Ti", "Ti", "Ti", "Ti", "Ti", "Ti"], "cell": [[5.896, 0.0, 0.0], [2.948, 5.106086, 0.0], [-1.474, 0.851014, 13.974]], "positions": [[0.0, 0.0, 0.0], [7.37, 4.255071, 2.329], [1.474, 2.553043, 0.0], [5.896, 1.702029, 2.329], [2.948, 0.0, 0.0], [4.422, 4.255071, 2.329], [4.422, 2.553043, 0.0], [2.948, 1.702029, 2.329], [2.948, 5.106086, 4.658], [1.474, 4.255071, 6.987], [1.474, 2.553043, 4.658], [0.0, 1.702029, 6.987], [5.896, 5.106086, 4.658], [4.422, 4.255071, 6.987], [4.422, 2.553043, 4.658], [2.948, 1.702029, 6.987], [2.948, 5.106086, 9.316], [1.474, 4.255071, 11.645], [1.474, 2.553043, 9.316], [-0.0, 1.702029, 11.645], [5.896, 5.106086, 9.316], [4.422, 4.255071, 11.645], [4.422, 2.553043, 9.316], [2.948, 1.702029, 11.645]]}, "relaxed_by_dft_angstrom": {"symbols": ["Ti", "Sc", "Ti", "Ti", "Ti", "Ti", "Ti", "Ti", "Ti", "Ti", "Ti", "Ti", "Ti", "Ti", "Ti", "Ti", "Ti", "Ti", "Ti", "Ti", "Ti", "Ti", "Ti", "Ti"], "cell": [[5.896, 0.0, 0.0], [2.948, 5.106086, 0.0], [-1.474, 0.851014, 13.974]], "positions": [[0.040709, 0.02388, -0.047842], [7.369899, 4.25513, 2.348312], [1.473673, 2.505848, -0.047842], [5.903914, 1.697459, 2.335875], [2.907081, 0.023624, -0.048185], [4.421804, 4.263983, 2.337328], [4.422353, 2.552839, 0.014272], [2.940185, 1.697743, 2.337328], [2.973688, 5.120874, 4.718926], [1.472792, 4.255769, 6.98142], [1.474037, 2.523403, 4.718926], [-0.003732, 1.704183, 6.985771], [5.870316, 5.120915, 4.719892], [4.42328, 4.251419, 6.992134], [4.421961, 2.553065, 4.685163], [2.951803, 1.702746, 6.992134], [2.944825, 5.09904, 9.301396], [1.48271, 4.250043, 11.636214], [1.478515, 2.559316, 9.301396], [-8.2e-05, 1.702076, 11.592847], [5.899091, 5.104301, 9.314478], [4.413503, 4.249998, 11.633342], [4.417532, 2.555623, 9.303372], [2.948146, 1.711924, 11.633342]]}}, {"cell": "close-packed stack, one Sc in layer 3 from a fault", "k_mesh": [15, 15, 6], "energy_eV": -59740.0570128472, "stress_GPa": [[-0.1256, -0.0012, -0.0003], [-0.0012, -0.127, 0.0002], [-0.0003, 0.0002, -1.0805]], "total_site_moment_bohr_magnetons": 0.0, "start_made_by": "the ideal lattice", "start_angstrom": {"symbols": ["Ti", "Ti", "Ti", "Ti", "Ti", "Ti", "Ti", "Ti", "Sc", "Ti", "Ti", "Ti", "Ti", "Ti", "Ti", "Ti", "Ti", "Ti", "Ti", "Ti", "Ti", "Ti", "Ti", "Ti"], "cell": [[5.896, 0.0, 0.0], [2.948, 5.106086, 0.0], [-1.474, 0.851014, 13.974]], "positions": [[0.0, 0.0, 0.0], [7.37, 4.255071, 2.329], [1.474, 2.553043, 0.0], [5.896, 1.702029, 2.329], [2.948, 0.0, 0.0], [4.422, 4.255071, 2.329], [4.422, 2.553043, 0.0], [2.948, 1.702029, 2.329], [2.948, 5.106086, 4.658], [1.474, 4.255071, 6.987], [1.474, 2.553043, 4.658], [0.0, 1.702029, 6.987], [5.896, 5.106086, 4.658], [4.422, 4.255071, 6.987], [4.422, 2.553043, 4.658], [2.948, 1.702029, 6.987], [2.948, 5.106086, 9.316], [1.474, 4.255071, 11.645], [1.474, 2.553043, 9.316], [-0.0, 1.702029, 11.645], [5.896, 5.106086, 9.316], [4.422, 4.255071, 11.645], [4.422, 2.553043, 9.316], [2.948, 1.702029, 11.645]]}, "relaxed_by_dft_angstrom": {"symbols": ["Ti", "Ti", "Ti", "Ti", "Ti", "Ti", "Ti", "Ti", "Sc", "Ti", "Ti", "Ti", "Ti", "Ti", "Ti", "Ti", "Ti", "Ti", "Ti", "Ti", "Ti", "Ti", "Ti", "Ti"], "cell": [[5.896, 0.0, 0.0], [2.948, 5.106086, 0.0], [-1.474, 0.851014, 13.974]], "positions": [[0.001417, -0.000818, 0.012613], [7.338309, 4.236282, 2.290761], [1.476986, 2.551319, -0.009943], [5.896427, 1.738868, 2.290761], [2.946603, 0.002519, -0.007567], [4.453862, 4.236676, 2.292074], [4.41912, 2.552993, -0.007567], [2.947787, 1.702152, 2.32601], [2.947714, 5.106251, 4.666444], [1.447977, 4.239793, 7.02089], [1.468688, 2.55611, 4.677394], [0.000221, 1.732204, 7.02089], [5.896052, 5.100155, 4.677515], [4.448143, 4.239978, 7.019664], [4.427162, 2.555963, 4.677515], [2.947912, 1.70208, 6.987726], [2.948271, 5.105929, 9.303106], [1.479286, 4.259727, 11.634192], [1.478937, 2.550193, 9.322867], [-0.001389, 1.695123, 11.634192], [5.895562, 5.111718, 9.32071], [4.416601, 4.258189, 11.628734], [4.416903, 2.550606, 9.32071], [2.94945, 1.701191, 11.640307]]}}], "run_times": ["r²SCAN lattice constants in the DFT code (2 atoms): 86 s on 16 vCPUs (Intel Xeon).", "r²SCAN equation of state in the DFT code (2 atoms): 23 s on 16 vCPUs (Intel Xeon).", "vibrations with the learned potential PET-MAD (96 atoms): 45 s on 16 vCPUs (AMD EPYC).", "search for sites, and vibrations, with the learned potential PET-MAD (96 atoms): 108 s on 16 vCPUs (AMD EPYC).", "r²SCAN relaxation, 4 runs (24 to 96 atoms): 23 to 340 s each on 16 vCPUs (AMD EPYC).", "r²SCAN relaxation, 4 runs (24 atoms): 322 to 566 s each on 60 vCPUs (AMD EPYC).", "search for states of lower symmetry with the learned potential PET-MAD (24 atoms): 25 s on 16 vCPUs (AMD EPYC)."]}